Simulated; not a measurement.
{"formula": "YIrGa4Al", "space_group": "P4/mmm", "property": "Bader charges", "method": {"name": "r²SCAN, with Bader's analysis of the density", "program": "our DFT code", "known_error": "In our tests on over 100 crystals, our DFT code's and VASP's mean charges of an element differed by 0.01 e in the median, and by about 0.3 e at most, in perchlorates, where our DFT code's match a calculation with all the electrons."}, "notes": ["A Bader charge is not an oxidation state: in a salt it's usually smaller, and in an alloy it also counts how the atoms share the space.", "Our own script averages the atoms' charges, and gives any maximum of the density on a bond between two like atoms of a non-metal or metalloid to those atoms.", "Electrons between the atoms, as in an electride, count as an atom's unless the density has a maximum there.", "The values leave out spin–orbit coupling."], "structure": {"cell": {"a": 4.323, "c": 6.777}, "sites": [["Y", "1a", 0, 0, 0], ["Ir", "1b", 0, 0, 0.5], ["Ga", "4i", 0, 0.5, 0.3026], ["Al", "1c", 0.5, 0.5, 0]], "relaxed_in": "r²SCAN", "starting_structure": "a calculated one from the Open Quantum Materials Database"}, "values": {"mean_charges_e": {"Y": 1.47, "Ir": -1.46, "Ga": 0.01, "Al": -0.04}, "mean_basin_volumes_Å3": {"Y": 15.0, "Ir": 22.7, "Ga": 17.6, "Al": 18.8}}, "ground_state": {"method": "r²SCAN", "program": "our DFT code", "energy_above_hull_meV_per_atom": 92, "magnetic_order": "none"}, "run_times": {"this_property": ["Our DFT code, r²SCAN single point with Bader charges (7 atoms, 640 k-points): 20 s on 4 vCPUs (AMD EPYC)."]}}